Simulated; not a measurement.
{"formula": "Ag3PS4", "space_group": "Pmn2_1", "property": "electronic permittivity and Born charges", "method": {"name": "HSE06 perturbation theory, with the ions held, on the structure from r²SCAN", "program": "dft", "known_error": "In our tests of HSE06 on 19 crystals without moments, the electronic permittivity was typically 2% from the measured one, and at worst 35% too low."}, "notes": ["The indices and the reflectance, at normal incidence, hold well below the gap and above the vibrations, and the polarisability is by Clausius and Mossotti's relation. A single permittivity is a mean over directions, and the single index and the reflectance follow from the mean electronic permittivity. The principal indices are listed lowest first, and the birefringence is their spread.", "Tensors have x along a and y in the plane of a and b, and a Born tensor is that of the atom at its site's listed position, with a row for each direction of the field. An element's sites are numbered in the structure's order.", "The structure's stability wasn't tested in HSE06.", "The remaining notes are on the crystal's structure and ground state.", "r²SCAN puts Cu's and Ag's filled d levels too high, so such a compound's gap is typically 0.6 to 1.1 eV too narrow, and can close."], "structure": {"cell": {"a": 7.638, "b": 6.907, "c": 6.51}, "sites": [["Ag", "2a", 0, 0.1479, 0], ["Ag", "4b", 0.2234, 0.2996, 0.4452], ["P", "2a", 0, 0.8054, 0.4688], ["S", "2a", 0, 0.0763, 0.6011], ["S", "2a", 0, 0.8084, 0.1543], ["S", "4b", 0.2202, 0.6568, 0.567]], "relaxed_in": "r²SCAN", "starting_structure": "a measured one from the Crystallography Open Database"}, "values": {"electronic_permittivity": 5.83, "refractive_index": 2.42, "principal_refractive_indices": [2.397, 2.401, 2.447], "birefringence": 0.05, "reflectance_below_the_gap": 0.172, "electronic_polarisability_Å3_per_formula_unit": 25.3, "electronic_permittivity_tensor": [[5.75, 0, 0], [0, 5.77, 0], [0, 0, 5.99]], "born_charges_e": [{"site": "Ag1", "mean": 1.13, "tensor": [[1.31, 0, 0], [0, 0.92, -0.01], [0, 0, 1.17]]}, {"site": "Ag2", "mean": 1.1, "tensor": [[0.96, 0.01, 0], [0.02, 1.23, 0.04], [0.07, 0.02, 1.13]]}, {"site": "P", "mean": 2.93, "tensor": [[3.01, 0, 0], [0, 2.6, 0.09], [0, -0.09, 3.18]]}, {"site": "S1", "mean": -1.48, "tensor": [[-0.88, 0, 0], [0, -2.3, -0.55], [0, -0.61, -1.24]]}, {"site": "S2", "mean": -1.64, "tensor": [[-0.98, 0, 0], [0, -1.0, 0.09], [0, 0.06, -2.95]]}, {"site": "S3", "mean": -1.58, "tensor": [[-2.18, 0.66, -0.45], [0.51, -1.34, 0.17], [-0.45, 0.16, -1.21]]}]}, "ground_state": {"method": "r²SCAN", "program": "dft", "energy_above_hull_meV_per_atom": 0, "magnetic_order": "none"}, "notes_on_the_results": {"notes": ["The field's k-mesh was a little too coarse. So the response is corrected by two thirds of the change that r²SCAN shows from that mesh to a converged one, since HSE06's electronic permittivity changed by about that share in our tests. Uncorrected, its mean is 5.75."]}, "run_times": {"this_property": ["HSE06 single point (16 atoms, 3×3×3 k-mesh): 52 s on 16 vCPUs (AMD EPYC).", "HSE06 DFPT permittivity and Born charges with their ground state (16 atoms, 3×3×3 k-mesh): 27 min on 16 vCPUs (Intel Xeon).", "r²SCAN DFPT permittivity and Born charges with their ground state, 2 runs (16 atoms): 49 s (3×3×3 k-mesh) and 5.6 min (48 k-points, 8×8×8 k-mesh for the field's response in a reduced basis) on 16 vCPUs (AMD EPYC).", "Together these used 9.2 vCPU-hours."]}}